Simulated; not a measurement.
{"material": "amorphous SiO₂/largely crystalline HfO₂ with an oxide layer of 50% Ac and 50% Sn", "family": "dipole layers between amorphous silica and largely crystalline hafnia", "design": {"dopant": "Ac", "codopant": "Sn", "share": 50}, "added_cations_1e14_per_cm2": {"Ac": 3.63, "Sn": 3.63}, "method": "Learned potentials made this structure. NEP89 quenched the two films, and PET-MAD relaxed them, and then, with every mass set to 25 u, melted the middle of the stack at 5000 K, held it at 3200 K for 4.5 ps, cooled it to 1400 K in 9 ps and then to 100 K, and relaxed it. r²SCAN at 500 eV (PAW, Γ point, dipole correction) then relaxed it for up to 12 steps, towards 0.12 eV/Å. Atoms tagged 0 stayed where the potentials put them, and those tagged 2 moved as one body. The undoped stacks' and crystalline oxides' values were calculated beforehand in the DFT code, with the same PAW files. A threshold shift is the vacuum step of a blank, which is the same stack with a layer of HfO₂, less this stack's.", "check_against_measurements": "This method missed its check: for six elements, differences between mean shifts were 0.32 V off, where 0.25 was allowed and predicting no change gives 0.44. That supports a large change's direction, and not its size. The other quantities are unchecked. No measured shift was compared for Ac. No measured shift was compared for Sn.", "limits": "There is no silicon channel, gate metal or fixed charge, and the layer was put at the interface by hand. The potentials have no explicit long-range electrostatics. PET-MAD's energies favour large dipoles more than r²SCAN's do, so it probably exaggerates differences between layers. The slab's free faces can set its gap. The melt's height is fixed by an assumed volume for each oxide, which the added thickness mostly repeats.", "note": "This is one small glass. Its step scatters from glass to glass by 0.6 to 1.2 V, depending on the layer, so only the mean of many is a prediction. A state's shares are as the DFT code divides it among the atoms, and another division would give other shares.", "zero_of_the_shifts": "The blank only adds HfO₂ to HfO₂, which should shift nothing, yet its vacuum step lies 0.26 ± 0.05 V from that of the stack with no layer, for an unknown cause. So the zero of these shifts is unsure by about that much, and those from the blank were mostly more negative than the measured ones.", "threshold_shift_of_all_cells_V": {"mean": -0.503, "standard_error": 0.077, "cells": 111, "mean_from_the_stack_with_no_layer": -0.244}, "left_out_of_the_mean_because": "the gap was under 0.2 eV", "r2SCAN": {"vacuum_step_hafnia_less_silica_eV": -1.356, "slab_gap_eV": 0.032, "highest_filled_state_shares": {"O": 0.91, "Si": 0.01, "Hf": 0.01, "Sn": 0.04, "Ac": 0.03}, "lowest_empty_state_shares": {"O": 0.91, "Si": 0.0, "Hf": 0.03, "Sn": 0.05, "Ac": 0.01}, "threshold_shift_V": -0.214, "largest_force_left_eV_per_angstrom": 0.109, "dopants": {"Ac": {"effective_coordination_number": 5.63, "oxygen_bond_angstrom": 2.56, "share_of_its_oxygens_on_Si": 0.19, "share_of_its_oxygens_on_Hf": 0.86}, "Sn": {"effective_coordination_number": 4.36, "oxygen_bond_angstrom": 2.055, "share_of_its_oxygens_on_Si": 0.29, "share_of_its_oxygens_on_Hf": 0.71}}, "Si_O_Si_bridges": 43, "oxygens_on_one_Si": 10, "O_O_bonds": 0}, "structure_from_the_learned_potentials": {"cell_angstrom": [10.5, 10.5, 30.0], "elements": "O Si Si O O Si Si O O Si O O O O O O Si Si O O O O O Si O O O O O Si O O Si Si Si O O O O O Si O Si O O Si O Si O O O O O O Si Si Si O Si O Si O O O O O Si Si Si O O O O O O O Hf O O Hf Hf O Hf O Hf O O Hf O O O Hf O O Hf O Hf O O Hf O O O O Hf O O O Hf Hf O O O Hf O Hf O Hf O O O Hf O Hf O Hf O O O Hf O O Hf O O Hf O Hf O O O Hf O O O O Sn O O Ac O O Ac O O Sn Ac O O Sn O Sn O O Ac O", "tags": "0111011010010010000011001111000001011000110100110100011000110100110110001221211212112121121222211112112222122112222121112112211212111221221121221111111111111111111111", "positions_angstrom": [[3.617, 1.126, 7.63], [0.405, 0.487, 11.796], [8.253, 1.534, 12.004], [8.083, 0.93, 10.496], [2.63, 7.328, 5.803], [5.513, 5.847, 12.67], [3.128, 1.759, 11.756], [6.095, 4.151, 6.04], [6.822, 4.999, 15.813], [1.507, 3.139, 6.426], [9.418, 0.23, 6.257], [1.862, 8.133, 10.233], [2.141, 4.634, 6.187], [0.182, 6.115, 6.249], [6.376, 3.14, 10.38], [10.441, 2.784, 6.094], [6.279, 2.517, 6.231], [1.749, 6.162, 6.579], [7.219, 9.412, 7.109], [8.988, 1.961, 8.18], [1.697, 6.98, 12.694], [6.944, 1.322, 12.851], [2.459, 2.173, 5.53], [8.832, 9.543, 7.21], [6.261, 4.425, 12.53], [4.501, 8.802, 11.213], [8.137, 5.381, 10.819], [4.095, 5.888, 13.408], [9.32, 8.074, 6.814], [2.61, 7.685, 8.899], [4.846, 8.746, 6.57], [6.202, 2.205, 7.83], [6.778, 5.261, 7.031], [6.547, 6.468, 15.264], [9.443, 6.507, 7.185], [0.131, 0.965, 10.257], [8.531, 3.129, 11.888], [1.699, 2.822, 8.021], [9.465, 6.393, 8.817], [7.808, 2.2, 5.779], [1.0, 7.901, 11.583], [5.629, 6.506, 11.19], [3.26, 8.761, 6.347], [9.998, 7.277, 11.206], [5.09, 1.649, 5.514], [9.194, 1.832, 6.555], [3.0, 1.61, 10.127], [4.471, 9.573, 12.673], [9.324, 9.931, 8.708], [0.282, 4.838, 10.742], [3.969, 6.852, 9.213], [2.619, 8.9, 7.824], [6.53, 4.688, 8.531], [0.669, 9.425, 12.063], [7.322, 4.075, 11.355], [3.077, 2.262, 8.657], [6.088, 8.315, 7.476], [6.265, 6.781, 6.986], [9.646, 5.87, 10.355], [4.112, 0.627, 12.352], [3.602, 1.123, 5.999], [3.362, 3.248, 12.246], [8.343, 5.433, 6.686], [1.749, 6.509, 8.187], [5.885, 9.45, 13.463], [8.686, 2.592, 18.066], [5.746, 3.326, 8.908], [9.257, 0.884, 9.39], [5.036, 7.638, 10.221], [5.972, 8.356, 9.109], [3.092, 10.142, 5.496], [4.138, 3.494, 8.757], [9.594, 0.885, 12.681], [0.028, 8.008, 22.48], [0.077, 9.759, 24.435], [5.947, 5.47, 18.511], [1.443, 9.758, 22.96], [4.217, 2.9, 19.991], [0.581, 4.721, 19.079], [6.692, 2.751, 22.978], [10.157, 6.54, 19.359], [5.28, 1.006, 22.49], [7.082, 1.418, 17.181], [5.451, 1.467, 15.7], [9.283, 4.502, 24.07], [6.332, 7.985, 17.982], [8.135, 9.755, 24.5], [7.69, 4.43, 17.566], [1.451, 2.556, 20.562], [7.803, 4.501, 22.692], [7.105, 9.929, 16.301], [6.692, 6.252, 22.978], [2.878, 9.756, 24.494], [8.137, 6.255, 24.5], [1.442, 2.757, 22.957], [8.532, 7.989, 19.368], [6.52, 7.984, 19.978], [9.881, 6.994, 17.358], [1.196, 6.48, 20.884], [6.695, 9.753, 22.974], [1.308, 7.818, 18.838], [1.643, 0.099, 17.803], [5.322, 2.751, 24.451], [5.276, 4.5, 22.492], [1.441, 6.258, 22.96], [2.558, 8.008, 22.676], [1.937, 9.782, 20.744], [7.806, 8.003, 22.687], [9.282, 8.004, 24.07], [5.426, 4.548, 20.279], [8.597, 5.148, 19.284], [5.277, 7.996, 22.491], [8.136, 2.751, 24.504], [9.284, 1.004, 24.069], [5.322, 6.249, 24.451], [8.226, 8.539, 17.287], [0.026, 4.506, 22.479], [5.715, 1.093, 20.276], [3.671, 5.513, 20.265], [6.608, 6.659, 13.625], [0.079, 2.757, 24.436], [2.486, 4.13, 19.314], [6.758, 2.869, 20.829], [4.025, 4.505, 24.072], [5.321, 9.753, 24.441], [2.566, 7.912, 20.416], [2.353, 2.557, 17.988], [2.56, 1.005, 22.674], [9.667, 5.934, 13.873], [4.025, 8.004, 24.072], [4.338, 7.906, 19.49], [7.055, 0.567, 18.932], [2.904, 7.246, 14.599], [2.556, 4.51, 22.676], [0.078, 6.255, 24.437], [4.493, 6.807, 17.734], [0.031, 1.011, 22.478], [4.026, 1.004, 24.071], [0.872, 7.871, 15.275], [3.363, 5.088, 17.65], [7.808, 1.003, 22.684], [2.397, 0.965, 19.43], [2.879, 2.756, 24.487], [2.879, 6.258, 24.491], [1.873, 5.45, 15.067], [1.607, 1.411, 12.322], [1.152, 8.793, 17.08], [8.272, 1.543, 15.488], [6.547, 6.232, 20.928], [0.022, 1.956, 16.361], [5.04, 6.887, 15.722], [3.008, 7.92, 16.66], [9.463, 3.16, 20.318], [3.376, 8.911, 13.65], [6.169, 3.098, 17.685], [10.497, 5.969, 15.682], [1.333, 4.335, 12.835], [4.193, 0.322, 19.349], [6.422, 9.739, 20.927], [8.752, 7.693, 13.423], [9.828, 9.718, 16.93], [6.7, 0.406, 14.554], [7.849, 7.39, 15.641], [9.589, 4.375, 16.433], [3.768, 3.254, 15.999], [1.718, 2.698, 15.009]]}, "structure_after_r2SCAN": {"cell_angstrom": [10.5, 10.5, 30.0], "elements": "O Si Si O O Si Si O O Si O O O O O O Si Si O O O O O Si O O O O O Si O O Si Si Si O O O O O Si O Si O O Si O Si O O O O O O Si Si Si O Si O Si O O O O O Si Si Si O O O O O O O Hf O O Hf Hf O Hf O Hf O O Hf O O O Hf O O Hf O Hf O O Hf O O O O Hf O O O Hf Hf O O O Hf O Hf O Hf O O O Hf O Hf O Hf O O O Hf O O Hf O O Hf O Hf O O O Hf O O O O Sn O O Ac O O Ac O O Sn Ac O O Sn O Sn O O Ac O", "tags": "0111011010010010000011001111000001011000110100110100011000110100110110001221211212112121121222211112112222122112222121112112211212111221221121221111111111111111111111", "positions_angstrom": [[3.617, 1.126, 7.63], [0.386, 0.54, 11.785], [8.225, 1.55, 12.002], [8.087, 0.952, 10.494], [2.63, 7.328, 5.803], [5.356, 5.809, 12.626], [3.141, 1.752, 11.708], [6.095, 4.151, 6.04], [6.83, 5.563, 15.732], [1.507, 3.139, 6.426], [9.418, 0.23, 6.257], [1.862, 8.14, 10.241], [2.141, 4.634, 6.187], [0.182, 6.115, 6.249], [6.333, 3.175, 10.409], [10.441, 2.784, 6.094], [6.279, 2.517, 6.231], [1.749, 6.162, 6.579], [7.219, 9.412, 7.109], [8.988, 1.961, 8.18], [1.587, 7.059, 12.686], [6.904, 1.242, 12.801], [2.459, 2.173, 5.53], [8.832, 9.543, 7.21], [6.24, 4.461, 12.613], [4.618, 8.734, 11.272], [8.071, 5.426, 10.854], [3.933, 5.825, 13.382], [9.32, 8.074, 6.814], [2.61, 7.685, 8.899], [4.846, 8.746, 6.57], [6.202, 2.205, 7.83], [6.778, 5.261, 7.031], [6.317, 6.921, 15.104], [9.443, 6.507, 7.185], [0.127, 1.014, 10.248], [8.458, 3.154, 11.939], [1.699, 2.822, 8.021], [9.465, 6.393, 8.817], [7.808, 2.2, 5.779], [0.913, 7.956, 11.537], [5.504, 6.347, 11.105], [3.26, 8.761, 6.347], [9.938, 7.309, 11.154], [5.09, 1.649, 5.514], [9.194, 1.832, 6.555], [2.974, 1.577, 10.1], [4.43, 9.596, 12.648], [9.324, 9.931, 8.708], [0.209, 4.841, 10.693], [3.969, 6.852, 9.213], [2.619, 8.9, 7.824], [6.53, 4.688, 8.531], [0.556, 9.459, 12.022], [7.263, 4.108, 11.393], [3.077, 2.262, 8.657], [6.088, 8.315, 7.476], [6.265, 6.781, 6.986], [9.577, 5.882, 10.343], [4.167, 0.635, 12.249], [3.602, 1.123, 5.999], [3.423, 3.231, 12.184], [8.343, 5.433, 6.686], [1.749, 6.509, 8.187], [5.716, 9.52, 13.648], [8.466, 2.959, 17.897], [5.746, 3.326, 8.908], [9.254, 0.89, 9.381], [5.051, 7.598, 10.204], [5.972, 8.356, 9.109], [3.092, 10.142, 5.496], [4.138, 3.494, 8.757], [9.591, 0.96, 12.689], [-0.355, 8.43, 22.34], [-0.306, 10.181, 24.295], [5.68, 5.828, 18.357], [1.06, 10.18, 22.82], [3.88, 3.328, 19.862], [0.258, 5.096, 18.913], [6.309, 3.173, 22.839], [9.825, 6.842, 19.249], [4.897, 1.428, 22.35], [6.807, 1.851, 17.147], [5.222, 1.768, 15.633], [8.9, 4.924, 23.931], [6.073, 8.232, 17.801], [7.752, 10.177, 24.36], [7.642, 4.846, 17.41], [1.124, 2.938, 20.423], [7.42, 4.923, 22.552], [6.819, 10.306, 16.484], [6.308, 6.674, 22.838], [2.495, 10.178, 24.355], [7.754, 6.677, 24.36], [1.059, 3.179, 22.818], [8.216, 8.36, 19.224], [6.188, 8.406, 19.846], [9.325, 7.055, 17.199], [0.822, 6.898, 20.75], [6.312, 10.175, 22.834], [0.983, 8.092, 18.62], [1.374, 0.442, 17.645], [4.938, 3.173, 24.311], [4.893, 4.922, 22.352], [1.058, 6.68, 22.82], [2.175, 8.43, 22.536], [1.605, 10.146, 20.551], [7.423, 8.425, 22.547], [8.899, 8.426, 23.93], [5.072, 4.972, 20.187], [8.275, 5.454, 19.263], [4.894, 8.419, 22.352], [7.753, 3.173, 24.364], [8.901, 1.426, 23.929], [4.939, 6.671, 24.311], [8.038, 8.792, 17.159], [-0.357, 4.928, 22.339], [5.311, 1.539, 20.209], [3.304, 5.968, 20.089], [6.333, 6.864, 13.46], [-0.304, 3.179, 24.296], [2.131, 4.493, 19.185], [6.366, 3.322, 20.717], [3.642, 4.927, 23.932], [4.938, 10.175, 24.301], [2.235, 8.273, 20.251], [2.026, 2.932, 17.851], [2.177, 1.427, 22.534], [9.347, 6.267, 13.786], [3.642, 8.426, 23.932], [4.041, 8.327, 19.324], [6.774, 1.201, 18.969], [2.724, 7.389, 14.508], [2.173, 4.932, 22.536], [-0.305, 6.677, 24.297], [4.193, 7.173, 17.608], [-0.352, 1.433, 22.338], [3.643, 1.426, 23.931], [0.7, 8.059, 15.216], [3.094, 5.456, 17.543], [7.426, 1.426, 22.544], [2.064, 1.34, 19.289], [2.496, 3.178, 24.347], [2.496, 6.68, 24.352], [1.666, 5.642, 15.037], [1.644, 1.382, 12.314], [1.002, 9.134, 16.911], [8.005, 1.689, 15.429], [6.168, 6.666, 20.771], [-0.156, 2.19, 16.214], [4.767, 7.128, 15.572], [2.836, 8.313, 16.513], [9.067, 3.392, 20.274], [3.212, 9.007, 13.511], [5.978, 3.629, 17.407], [10.273, 6.214, 15.522], [1.435, 4.434, 12.704], [3.872, 0.758, 19.159], [6.049, 10.152, 20.77], [8.389, 7.881, 13.107], [9.631, 9.905, 16.757], [6.434, 0.616, 14.571], [7.5, 8.025, 15.314], [9.432, 4.556, 16.202], [3.573, 3.625, 15.889], [1.549, 2.957, 14.809]]}, "run_times": ["melt and quench of 2 cells with the learned potential PET-MAD, 64 runs (166 atoms): 2,729 to 7,114 s each on 4 vCPUs (AMD EPYC, Intel Xeon).", "r²SCAN relaxation, 127 runs (166 atoms): 375 to 3,554 s each on 16 vCPUs (AMD EPYC, Intel Xeon).", "HSE06 single point, 3 runs (166 atoms): 745 to 1,917 s each on 16 vCPUs (AMD EPYC, Intel Xeon)."]}